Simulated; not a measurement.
{"formula": "La3AsO3", "space_group": "C2/m", "property": "lattice thermal conductivity", "of": {"temperature_K": 600}, "method": {"name": "the phonons' Boltzmann equation with three-phonon, four-phonon and isotope scattering, and wave-like tunnelling between branches, on forces from r²SCAN", "program": "The DFT code, phono3py 4.13 and FourPhonon 1.3, with our own scripts for the force constants", "known_error": "In our test of r²SCAN near 300 K on 7 crystals with such strongly damped phonons, it was typically a factor of 1.4 from the measured value, and mostly too low."}, "notes": ["The crystal is taken as perfectly ordered, and any mixing of its elements on one kind of site, as in a solid solution, would usually lower the conductivity, and greatly if their masses differ widely.", "The conductivity is a mean over directions, for the perfect lattice as it is at 0 K, whether or not that survives to this temperature.", "The force constants were fitted to the forces in 100 randomly displaced supercells, with Born charges found by perturbation theory with r²SCAN.", "The strongest bonds set the cubic forces' share, which says little of a loosely held atom.", "The carriers' medians are weighted by the heat that each mode carries, and that of the free path needn't be the product of the other two. These medians follow whichever modes still carry the heat, so more scattering can raise them.", "The carriers' speed along a direction is only its part that way, and the figures that name no direction are of the mean.", "Branches are counted from the lowest at each wavevector.", "The phonons' mesh has 650 wavevectors, and a listed mode's share of the heat is that of all its equivalent wavevectors together. The modes nearest Γ also stand for the longer waves that the mesh misses, so their shares, and those of the lowest frequencies, depend on the mesh.", "Tunnelling between branches is in the conductivity, and is left out of the shares of the heat and of the medians.", "An element's sites are numbered in the order in which the structure lists them.", "Wavevectors q are in the reciprocal axes of the conventional cell.", "The remaining notes are on the crystal's structure and ground state.", "The gap in r²SCAN is typically 20 to 30% too narrow, by our tests."], "caution": "Some of these results are doubtful; see the notes after them.", "values": {"conductivity_W_per_m_K": 1.5, "conductivity_by_axis_W_per_m_K": {"a": 1.2, "b": 2.1, "c": 1.1}, "isotopically_pure_conductivity_W_per_m_K": 1.5, "conductivity_in_100_nm_grains_W_per_m_K": 1.3, "conductivity_by_axis_within_one_100_nm_grain_W_per_m_K": {"a": 0.99, "b": 1.9, "c": 0.93}, "frequency_below_which_heat_is_carried_in_100_nm_grains_cm-1": {"50%": 61, "90%": 170}, "percent_of_heat_by_the_lowest_three_branches_in_100_nm_grains": 47, "lattice_thermal_diffusivity_mm2_per_s": 0.77, "isochoric_heat_capacity_MJ_per_m3_K": 1.9, "heat_carriers": {"median_free_path_nm": 6.9, "median_speed_km_per_s": 2.1, "median_lifetime_ps": 3.3, "percent_of_heat_capacity_that_carries_half_the_heat": 1.7}, "heat_carriers_along_the_best_direction": {"median_speed_km_per_s": 1.7, "median_lifetime_ps": 2.5, "percent_of_heat_capacity_that_carries_half_the_heat": 2.3}, "heat_carriers_along_the_worst_direction": {"median_speed_km_per_s": 1.5, "median_lifetime_ps": 4.4, "percent_of_heat_capacity_that_carries_half_the_heat": 0.46}, "frequency_below_which_heat_is_carried_cm-1": {"50%": 54, "90%": 155}, "percent_of_heat_by_frequency_cm-1": {"0 to 50": 47, "50 to 100": 31, "100 to 150": 12, "150 to 200": 3, "200 to 250": 1, "250 to 300": 1, "300 to 350": 1, "over 350": 4}, "percent_of_heat_by_branch": {"1": 13, "2": 22, "3": 18, "4": 6, "5": 6, "6": 4, "7 to 42": 30}, "modes_that_carry_the_most_heat": [{"branch": 3, "at": "q = (1/5, 0, −1/5)", "equivalent_wavevectors": 2, "frequency_cm-1": 29, "speed_km_per_s": 4.7, "lifetime_ps": 18, "percent_of_heat": 2.7}, {"branch": 3, "at": "q = (0, 1/13, 0)", "equivalent_wavevectors": 2, "frequency_cm-1": 33, "speed_km_per_s": 4.8, "lifetime_ps": 13, "percent_of_heat": 2.4}, {"branch": 2, "at": "q = (1/5, 0, 0)", "equivalent_wavevectors": 2, "frequency_cm-1": 13, "speed_km_per_s": 2.6, "lifetime_ps": 51, "percent_of_heat": 2.1}, {"branch": 2, "at": "q = (1/5, 1/13, −1/5)", "equivalent_wavevectors": 4, "frequency_cm-1": 22, "speed_km_per_s": 2.5, "lifetime_ps": 24, "percent_of_heat": 2.0}, {"branch": 3, "at": "q = (1/5, 1/13, 0)", "equivalent_wavevectors": 4, "frequency_cm-1": 39, "speed_km_per_s": 4.3, "lifetime_ps": 7.5, "percent_of_heat": 1.8}, {"branch": 3, "at": "q = (1/5, 0, 0)", "equivalent_wavevectors": 2, "frequency_cm-1": 25, "speed_km_per_s": 4.4, "lifetime_ps": 12, "percent_of_heat": 1.6}, {"branch": 3, "at": "q = (1/5, 1/13, −1/5)", "equivalent_wavevectors": 4, "frequency_cm-1": 40, "speed_km_per_s": 4.3, "lifetime_ps": 5.6, "percent_of_heat": 1.3}, {"branch": 2, "at": "q = (0, 1/13, 0)", "equivalent_wavevectors": 2, "frequency_cm-1": 16, "speed_km_per_s": 2.4, "lifetime_ps": 26, "percent_of_heat": 1.3}], "heat_capacity_weighted_anharmonic_linewidth_percent_of_frequency": 6.6, "cubic_forces_at_classical_thermal_displacements_percent_of_harmonic": 22, "four_phonon_percent_of_heat_carrying_phonons_scattering": 13, "tunnelling_percent_of_conductivity": 24}, "structure": {"cell": {"a": 13.771, "b": 4.002, "c": 12.224, "beta": 118.62}, "sites": [["La", "4i", 0.1158, 0, 0.4491], ["La", "4i", 0.1271, 0, 0.8874], ["La", "4i", 0.3405, 0, 0.7902], ["As", "4i", 0.3749, 0, 0.317], ["O", "4i", 0.0657, 0, 0.2082], ["O", "4i", 0.3114, 0, 0.587], ["O", "4i", 0.3384, 0, 0.9902]], "relaxed_in": "r²SCAN", "starting_structure": "a calculated one from the Open Quantum Materials Database"}, "ground_state": {"method": "r²SCAN", "program": "dft", "energy_above_hull_meV_per_atom": 26, "magnetic_order": "none"}, "notes_on_the_results": {"notes": ["The conductivity would be 12% higher without four-phonon scattering, and 1% lower in the relaxation-time approximation.", "Our own correction for the longest sound waves, which phono3py's mesh samples poorly, gives 8% of the conductivity.", "The grains' walls are taken to scatter every phonon. The conductivity in grains includes 0.35 W/(m K) of tunnelling, which was calculated again with the walls' scattering added to the modes' widths. The values by axis within one grain include tunnelling.", "Tunnelling isn't calculated again for the mean values without four-phonon scattering and with one isotope of each element, but is held at 0.35 W/(m K).", "By the fitted force constants, the lowest optical mode at Γ is 41 cm⁻¹, with 85% of its kinetic energy on La (45% on La3 and 31% on La2) and 12% on As; and the lowest mode of the waves that double the cell, at q = (0, 0, 1/2), is 32 cm⁻¹, moving the atoms mostly along a, with 84% of its kinetic energy on La (42% on La3 and 34% on La2). Under 40 cm⁻¹ the fit can be off by tens of cm⁻¹, and can hide a weak instability. A mode can be low because its atoms are heavy, so these shares needn't show which atom is held most loosely.", "At 600 K its phonons are strongly damped. Heat then also shifts their frequencies, which is left out, and can change the value by a third or more.", "A separate calculation of its harmonic spectrum, by frozen waves, found no imaginary mode at its own wavevectors."]}, "run_times": {"this_property": ["Drawing of randomly displaced supercells: 2 s on 4 vCPUs (AMD EPYC).", "r²SCAN single point, 104 runs: from 10 s (42 atoms, 2×2×2 k-mesh) to 79 s (70 atoms, 24 k-points) on 16 vCPUs, summing to 39 min.", "r²SCAN DFPT permittivity and Born charges with their ground state (14 atoms, 108 k-points, further k-points of its own for the field's response): 2.2 min on 16 vCPUs (AMD EPYC).", "phono3py and FourPhonon, phonon Boltzmann transport with three-phonon scattering and randomly sampled four-phonon processes, after a fit of force constants to given forces (14 atoms, 650 three-phonon q-points): 6.0 min on 16 vCPUs (AMD EPYC).", "Together these used 13 vCPU-hours."]}}